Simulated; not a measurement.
{"fragment": "SiH2Cl", "formula": "SiH2Cl", "covered_by": "CH3O*, 12 in the cell, or 7.9 a nm²", "face": "TaSi₂(10-12)", "about": "Part of a network of reactions for the thermal atomic layer deposition of TaSi2 on itself. The slab was cut from the crystal at rev-vdW-DF2's lattice (a = 4.800, c = 6.586 Å), and is 7.6 Å thick, with its lowest 52% of atoms held and Si outermost. In rev-vdW-DF2 it had the lowest surface energy of 24 endings of 6 low-index faces that aren't polar, each in its smallest cell, at chemical potentials midway between those of the film's equilibria with its two neighbouring solids. In rev-vdW-DF2's tests of this slab with Cl, CO and an adatom, a finer k-mesh than the energies' moved an energy of adsorption by up to 0.009 eV (0.6%), a wider cell (where the site was the same) by 0.01 eV (0.7%), and more held layers by 0.06 eV (3.8%), where the percentages are of those energies' mean size.", "method": "Plane-wave PAW DFT in our DFT code. rev-vdW-DF2 made the structures and vibrations, from starts that learned potentials proposed, and r²SCAN+rVV10, optB88-vdW and RPBE are single points on those structures. optB88-vdW is close kin to rev-vdW-DF2, so their agreement shows little. RPBE has no dispersion, so it binds large fragments too weakly, to the slab and to each other. A star marks what is adsorbed. Energies are electronic, with no zero-point energy unless they say so. PET-MAD ran with D3 dispersion. The slab is Ta27Si60, with its lowest 45 atoms held, in a cell of 1.53 nm² by 25 Å, with a dipole correction. Its k-mesh is 2×2 shifted for structures and 3×3 shifted for energies, which are extrapolated from a Gaussian smearing of 0.2 eV. Each energy had a search for lower electronic states. rev-vdW-DF2's also tested for a magnet, and the other methods have spin only where it found one. In a bond or a structure the slab's atoms are marked (s) and the layer's (l), and z is from the slab's highest atom under the layer alone. Atoms count as bonded within 1.22 times the sum of their covalent radii plus 0.1 Å, and hollows of different stacking aren't told apart. Wavenumbers are with the slab held still, so by the reduced mass the stretch of a bond to one of its atoms is too low, by up to about half where that atom is much the lighter. The layer is held still too, so the stretch of a heavy atom's bond to one of its light atoms can be several times too low. The layer's copies are spectators, and whatever the equation names is added to them. Every structure has that same count, which stay whole on the slab but are arranged anew, and its energy is taken against the layer alone, as its own search arranged it, which needn't be the lowest way. What is added can squeeze the spectators into the rest of a small cell, which can cost more than on a wide face at this coverage. Only a metal atom that is added, bare or in a complex, may bond to spectators, and not if one of its ligands is their like. Any other bond to one counts as another species, and so as another step. Whether such a layer would form, or last at a process's temperature, isn't tested here.", "the_layer_alone_in_rev-vdW-DF2": {"copies_by_their_bonds": {"O to 1 Si and 1 Ta": 7, "O to 1 Si": 5}, "it_rebuilds_the_face": "It moves atoms of the slab by up to about 1.5 Å."}, "known_errors": ["Against 9 binding energies of H, O and small molecules on Ru, Rh and Ir, derived from measurements, the mean absolute error was 0.33 eV (29% of the mean size) in rev-vdW-DF2, 0.49 (43%) in r²SCAN+rVV10, 0.33 (29%) in optB88-vdW and 0.29 (25%) in RPBE. In rev-vdW-DF2, all of them were too strong. RPBE's error is mostly that of NH₃ and two alkanes, which it binds too weakly or not at all. In rev-vdW-DF2, 7 differences between them of over 0.2 eV (0.61 on average) were 25% off, and 100% had the right sign. So rev-vdW-DF2 missed our pass mark (0.2 eV and 25%, with differences under 50% off and 85% right in sign). Trends between faces are barely tested. No measured case had a halogen, a precursor or a large ligand, or was on Mo or a compound.", "That check is of clean faces. Among spectators only two values were checked, water's binding among O on Ru and CO's barrier to burning among O on Rh (with 0.44 of a layer, against the measured 0.5), and the mean absolute error was 0.18 eV (20% of the mean size) in rev-vdW-DF2, 0.33 (37%) in r²SCAN+rVV10, 0.18 (21%) in optB88-vdW and 0.27 (30%) in RPBE. These are too few for a pass.", "A lower arrangement may exist. A fragment that is no step's reactant has seldom had such a start.", "Of 161 random states and tops on covered faces, a search twice as long from another seed found one lower by over 0.1 eV for 29 (18%), by 1.12 eV at most, and only a higher one for 25. It found one for 1 of the 2 that had none.", "In 14 random cases with no spin in the narrower cells, VASP's r²SCAN+rVV10 gave the saddles' heights over their two ends within 0.008 eV of this program's on average (1.0% of their mean size), and 0.04 eV at worst."], "search": "The learned potential PET-MAD relaxed 118 starts, and then 96 changes to the lowest. Some were set aside, as it broke up (14 starts); one of the slab's atoms left its site (12 starts); it bonded to a spectator (6 starts); two spectators came within bonding distance (1 start). Another learned potential relaxed the lowest again. DFT relaxed 5 of the proposed structures.", "reaction": "SiH4(g) + HCl(g) → SiH2Cl* + 1.5 H2(g)", "its_energy_eV": {"covered": {"rev-vdW-DF2": -1.01, "r²SCAN+rVV10": -1.2, "optB88-vdW": -1.01, "RPBE": 0.21, "range": "1.41 eV, 164% of their mean size (0.19 eV without RPBE)", "signs": "differ, but only by RPBE's"}, "clean": {"rev-vdW-DF2": -1.77, "r²SCAN+rVV10": -1.87, "optB88-vdW": -1.58, "RPBE": -0.99}}, "rise_from_the_clean_face_eV": {"rev-vdW-DF2": 0.75, "r²SCAN+rVV10": 0.66, "optB88-vdW": 0.57, "RPBE": 1.2, "range": "0.63 eV, 79% of their mean size (0.18 eV without RPBE)", "signs": "agree"}, "in_rev-vdW-DF2": {"bonded": "Si to 1 Si and 1 Ta; H to 1 Ta", "bonded_on_the_clean_face": "Si to 2 Si and 2 Ta; H to 1 Ta (×2)", "bonds_to_the_slab_Å": {"Si1–Si(s)": [2.31], "Si1–Ta(s)": [2.78], "H3–Ta(s)": [1.96]}, "own_bonds_Å": {"Si1–H2": 1.48, "Si1–H3": 1.59, "Si1–Cl4": 2.15}, "bader_charge_e": -0.56, "bader_charges_e": {"Si1": 1.45, "H2": -0.62, "H3": -0.63, "Cl4": -0.76}, "work_function_eV": {"the_layer_alone": 2.74, "with_it": 3.0}, "wavenumbers_cm-1": "91 99 122 235 282 433 620 697 775 1284 1548 2246", "to_the_nearest_spectators_Å": ["H2–H(l) 2.18", "Si1–H(l) 2.44", "Cl4–H(l) 2.66"], "structure_Å": "Si1 0.00 0.00 0.70; H2 -0.46 1.34 1.13; H3 1.46 0.46 0.25; Cl4 0.41 -0.89 2.61; Ta(s) 1.55 -0.18 -1.60; Si(s) -0.93 -1.32 -0.94; H(l) -1.07 3.43 1.26; H(l) -2.20 0.18 1.73; H(l) 2.76 -0.06 1.70"}, "notes_on_the_results": {"doubts": ["SiH2Cl*, with the layer, moves an atom of the slab by about 1.39 Å, so it doesn't simply lie on the face as that was cut."]}, "run_times": ["a search for a fragment's layers with the learned potential PET-MAD (197 atoms): 11,168 s on 16 vCPUs (AMD EPYC).", "anneals by molecular dynamics, and relaxations with a learned potential, and not DFT (147 atoms): 72 s on one shared H100.", "relaxations with a learned potential, and not DFT, 2 runs (147 to 151 atoms): 3 to 4 s each on one shared H100.", "rev-vdW-DF2 relaxation of a slab in our DFT code, 10 runs (147 to 151 atoms): 264 to 679 s each on 16 vCPUs (AMD EPYC, Intel Xeon).", "rev-vdW-DF2 single point on a slab in our DFT code, with a search for lower electronic states, 5 runs (147 to 151 atoms): 45 to 706 s each on 16 vCPUs (AMD EPYC, Intel Xeon).", "a search for a fragment's poses with the learned potential PET-MAD (91 atoms): 134 s on 16 vCPUs (AMD EPYC).", "a search for a fragment's poses among spectators with the learned potential PET-MAD (151 atoms): 1,475 s on 16 vCPUs (AMD EPYC).", "r²SCAN+rVV10 single point on a slab in our DFT code, with a search for lower electronic states, 3 runs (147 to 151 atoms): 217 to 320 s each on 16 vCPUs (AMD EPYC, Intel Xeon).", "optB88-vdW single point on a slab in our DFT code, with a search for lower electronic states, 3 runs (147 to 151 atoms): 71 to 154 s each on 16 vCPUs (AMD EPYC, Intel Xeon).", "RPBE single point on a slab in our DFT code, with a search for lower electronic states, 3 runs (147 to 151 atoms): 67 to 90 s each on 16 vCPUs (AMD EPYC).", "rev-vdW-DF2 force constants of an adsorbate by finite differences in our DFT code (151 atoms): 896 s on 16 vCPUs (Intel Xeon)."]}